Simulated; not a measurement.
{"formula": "Y5Ir2Sn", "space_group": "I4/mcm", "property": "Mössbauer parameters", "of": {"nucleus": "119Sn"}, "method": {"name": "r²SCAN", "program": "dft", "known_error": "These runs use the DFT code's usual PAW data, as the ground state did."}, "notes": ["The parameters are for atoms at rest. Velocities are for the γ ray of 23.87 keV. The splitting has the sign of eQVzz, for the excited level's tabulated quadrupole moment Q of −132 mb (Stone, IAEA, INDC(NDS)-0833, 2021).", "The hyperfine field rests on the calculated magnetic order, leaves out its orbital and dipolar parts, and isn't given as a value. At Sb in Pd₂MnSb it was 15% too large (Phys. Rev. C 13, OSTI 7362589).", "The isomer shift is against CaSnO₃ or SnO₂, from the density at the nucleus by a straight line that is fitted to the measured shifts of 27 sites. How well it ranks similar crystals hasn't been tested.", "Spin–orbit coupling is left out, which can move the gradients at and beside Ir and Sn. In our tests it moved some heavy elements' by next to nothing, and Bi's in Bi₂Se₃ by over half.", "The gradients are those of the magnetic state, whose order, uneven filling of the orbitals or slight distortion can give a site a gradient or an asymmetry that the structure's symmetry forbids."], "caution": "The crystal's structure or ground state is in some doubt; see the notes after the results.", "structure": {"cell": {"a": 7.731, "c": 13.682}, "sites": [["Y", "4c", 0, 0, 0], ["Y", "16l", 0.1596, 0.6596, 0.1337], ["Ir", "8h", 0.3609, 0.8609, 0], ["Sn", "4a", 0, 0, 0.25]], "relaxed_in": "r²SCAN", "starting_structure": "a calculated one from the Alexandria database"}, "values": {"sites": {"Sn": {"isomer_shift_mm_per_s": 1.78, "quadrupole_splitting_mm_per_s": 0.25, "Vzz_1e21_V_per_m2": -2.99, "asymmetry": 0, "Vzz_axis": "along c (towards a neighbouring Y)", "contact_hyperfine_field_T": null}}}, "ground_state": {"method": "r²SCAN", "program": "dft", "energy_above_hull_meV_per_atom": 27, "magnetic_order": "ferromagnetic", "kind_of_order_is_decided_in_this_method": false}, "notes_on_the_results": {"notes": ["At Sn the calculation gives a contact hyperfine field of −2.6 T, counted as positive along the crystal's net spin moment.", "The remaining notes are on the crystal's structure and ground state.", "The magnetic order is undecided, since the lowest states are too close to rank with confidence. DFT often gives a metal weak moments that the real one lacks, so this one's may not be real."]}, "run_times": {"this_property": ["r²SCAN single point with electric field gradients (16 atoms, 600 k-points, spin-polarised): 5.4 min on 16 vCPUs (Intel Xeon).", "r²SCAN single point with electric field gradients on a coarser k-mesh as a check (16 atoms, 245 k-points, spin-polarised): 4.7 min on 4 vCPUs (Intel Xeon).", "Together these used 1.7 vCPU-hours."]}}